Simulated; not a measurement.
{"formula": "La2AuGa", "space_group": "Amm2", "property": "Mössbauer parameters", "of": {"nucleus": "197Au"}, "method": {"name": "r²SCAN", "program": "dft", "known_error": "Those of linear gold(I) were 11 to 38% too small, and those of square-planar gold(III) up to 1.9 mm/s off, most of all where the measured one is near zero. These runs use the DFT code's usual PAW data, as the ground state did."}, "notes": ["The hyperfine field rests on the calculated magnetic order, leaves out its orbital and dipolar parts, which can be as large, and isn't given as a value. It has hardly been tested at this nucleus, and may be several times off.", "Spin–orbit coupling is left out, which can move the gradients at and beside Au. In our tests it moved some heavy elements' by next to nothing, and Bi's in Bi₂Se₃ by over half.", "The gradients are those of the magnetic state, whose order, uneven filling of the orbitals or slight distortion can give a site a gradient or an asymmetry that the structure's symmetry forbids.", "The line was fitted to shifts from −1.47 to +2.45 mm/s, so one outside that range may be further off."], "caution": "The crystal's structure or ground state is in some doubt; see the notes after the results.", "values": {"sites": {"Au": {"isomer_shift_mm_per_s": null, "quadrupole_splitting_mm_per_s": 3.17, "Vzz_1e21_V_per_m2": 29.9, "asymmetry": 0.05, "Vzz_axis": "along b", "contact_hyperfine_field_T": null}}}, "structure": {"cell": {"a": 4.606, "b": 4.205, "c": 11.553}, "sites": [["La", "2a", 0, 0, 0], ["La", "2b", 0.5, 0, 0.2765], ["Au", "2a", 0, 0, 0.7164], ["Ga", "2b", 0.5, 0, 0.5619]], "relaxed_in": "r²SCAN", "starting_structure": "a calculated one from the Open Quantum Materials Database"}, "ground_state": {"method": "r²SCAN", "program": "dft", "energy_above_hull_meV_per_atom": 52, "magnetic_order": "ferromagnetic", "kind_of_order_is_decided_in_this_method": false}, "notes_on_the_results": {"notes": ["The parameters are for atoms at rest. Velocities are for the γ ray of 77.3 keV. The splitting has the sign of eQVzz, for the ground level's tabulated quadrupole moment Q of +547 mb (Stone, IAEA, INDC(NDS)-0833, 2021).", "At Au the isomer shift comes out as +6.59 mm/s.", "At Au the calculation gives a contact hyperfine field of +0.6 T, counted as positive along the crystal's net spin moment.", "By Löwdin's projections in the DFT code, Au's d orbitals hold 9.54 electrons, and dxy + dx²−y² − (dxz + dyz)/2 − dz² is −0.02, with z along the axis of Vzz. These counts move charge from anions to cations, so they compare only between sites with like neighbours, and to about 0.03 electron. A positive imbalance makes Vzz more positive, but uneven p orbitals, which aren't counted, often outweigh it.", "The isomer shift is against a source in Pt, from the density at the nucleus by a straight line that is fitted to the measured shifts of 12 sites. It misses those by nearly a fifth of their range, so the shift isn't given as a value.", "The remaining notes are on the crystal's structure and ground state.", "The magnetic order is undecided, since a rougher run with opposed spins, which are slight within the atomic spheres, ended near or below parallel spins and wasn't followed up. DFT often gives a metal weak moments that the real one lacks, so this one's may not be real."]}, "run_times": {"this_property": ["r²SCAN single point with electric field gradients (4 atoms, 9,438 k-points, spin-polarised): 9.4 min on 16 vCPUs (Intel Xeon).", "r²SCAN single point with electric field gradients on a coarser k-mesh as a check (4 atoms, 3,600 k-points, spin-polarised): 2.8 min on 16 vCPUs (Intel Xeon).", "r²SCAN single point (4 atoms, 1,920 k-points, spin-polarised): 1.8 min on 16 vCPUs (AMD EPYC).", "Together these used 3.7 vCPU-hours."]}}